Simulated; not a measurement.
{"formula": "Cs3La2NpTe6", "space_group": "C2/m", "property": "Mössbauer parameters", "of": {"nucleus": "237Np"}, "method": {"name": "r²SCAN+rVV10", "program": "dft", "known_error": "In our tests its isomer shifts missed 6 measured ones by 6 mm/s on average, of a range of 92."}, "notes": ["The parameters are for atoms at rest. They are calculated with harder PAW data than usual. Velocities are for the γ ray of 59.54 keV. The coupling is eQVzz, for the ground level's tabulated quadrupole moment Q of +3886 mb (Stone, IAEA, INDC(NDS)-0833, 2021).", "The isomer shift is against NpAl₂, from the density at the nucleus by a straight line that is fitted to the measured shifts of 6 sites. So few sites, of which only one is in a metal, make the known error itself unsure. The one of Np(VI) was missed by 16 mm/s when it was left out of the fit. We haven't compared this nucleus's calculated couplings with measured ones.", "Spin–orbit coupling is left out, which can move the gradients at and beside Np and Te. In our tests it moved some heavy elements' by next to nothing, and Bi's in Bi₂Se₃ by over half.", "The gradients are those of the magnetic state, whose order, uneven filling of the orbitals or slight distortion can give a site a gradient or an asymmetry that the structure's symmetry forbids.", "The remaining notes are on the crystal's structure and ground state.", "A partly filled 5f shell has several states in r²SCAN, and a calculation can end in one that is up to 0.1 eV per atom above the lowest, with another gap and another ranking of the magnetic orders.", "The ground state's moments on neptunium are the spins alone, without the orbital moments that spin–orbit coupling brings. The real moments on neptunium, and their order, may be quite different, or they may vanish.", "Spin–orbit coupling, which is left out, splits the 5f bands of neptunium, and may change the band gap markedly.", "With moments on an open 5f shell, the gap in r²SCAN+rVV10 was typically one to two thirds of HSE06's in our tests, both without spin–orbit coupling, which may narrow them.", "r²SCAN+rVV10 can choose the wrong magnetic order, or give one to a crystal that really has none."], "caution": "The crystal's structure or ground state is in some doubt; see the notes after the results.", "structure": {"cell": {"a": 8.139, "b": 14.071, "c": 9.26, "beta": 106.94}, "sites": [["Cs", "2a", 0, 0, 0], ["Cs", "4g", 0, 0.3316, 0], ["La", "4h", 0, 0.1663, 0.5], ["Np", "2d", 0, 0.5, 0.5], ["Te", "4i", 0.2375, 0, 0.6981], ["Te", "8j", 0.2303, 0.336, 0.6974]], "relaxed_in": "r²SCAN+rVV10", "starting_structure": "a calculated one from the Alexandria database"}, "values": {"sites": {"Np": {"isomer_shift_mm_per_s": 26, "quadrupole_coupling_mm_per_s": null}}}, "ground_state": {"method": "r²SCAN+rVV10", "program": "dft", "energy_above_hull_meV_per_atom": 0, "magnetic_order": "ferromagnetic", "kind_of_order_is_decided_in_this_method": false}, "notes_on_the_results": {"notes": ["At Np the calculation gives a quadrupole coupling eQVzz of +7.89 mm/s, from Vzz = +4.03 at 45° to its shortest bond (to Te) and η = 0.67, with Vzz in 10²¹ V/m².", "No quadrupole coupling is given as a value, since the f shell may be partly filled, and this calculation can't be relied on for which of its orbitals are filled.", "No hyperfine field is given, since at Np it usually comes mostly from the 5f electrons' orbital moment, which needs spin–orbit coupling.", "The remaining notes are on the crystal's structure and ground state.", "The magnetic order is undecided, since the lowest states are too close to rank with confidence. The spins lie 8.1 Å or more apart and hardly couple, so they would be paramagnetic at all but the lowest temperatures.", "The gap depends on the order: in r²SCAN+rVV10 and on the same k-points, another state, with opposed spins and no net moment, has a gap that is 0.13 eV wider."]}, "run_times": {"this_property": ["r²SCAN+rVV10 single point with electric field gradients (12 atoms, 96 k-points, spin-polarised, 800 eV cutoff): 12 min on 16 vCPUs (Intel Xeon)."]}}